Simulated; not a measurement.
{"formula": "WGe2", "space_group": "Pnma", "property": "core-level shift in X-ray photoemission", "of": {"line": "Ge 3d", "reference": "germanium, in space group 227"}, "method": {"name": "r²SCAN without spin–orbit coupling, with a core electron lifted to the Fermi level on one atom in a supercell of 48 atoms, and the valence electrons relaxed (ΔSCF). Our own script subtracts the reference crystal's result", "program": "VASP 6.6.1, with our DFT code and pydefect 0.10.1 for a charged supercell's images", "known_error": "In our tests on 43 lines of metals it missed the measured shifts by 0.3 eV on average, and Pd's and Pt's in intermetallics were about 0.6 too high."}, "notes": ["The reference is counted from its valence band's top, so the shift is higher than it would be from its Fermi level, by up to its gap. The reference's hole is corrected for its periodic images, and that is subtracted with it.", "The sites of Ge are numbered as the structure lists them, and a value without a site is the mean over its atoms.", "A positive shift is a higher binding energy than the reference's. The initial-state part is from the level's depth in the ground state, and the screening part is positive where the hole is screened less well than in the reference. Satellites, vibrations and surfaces are left out.", "The level's depth is from the crystal's own cell, and the screening part from two runs of the supercell with the same settings, with the hole and without. There the hole's atom is a species of its own, and the others may have softer PAW files.", "The reference was calculated at its measured structure."], "caution": "The crystal's structure or ground state is in some doubt; see the notes after the results.", "structure": {"cell": {"a": 6.377, "b": 3.466, "c": 8.538}, "sites": [["W", "4c", 0.2486, 0.25, 0.1706], ["Ge", "4c", 0.0645, 0.25, 0.8685], ["Ge", "4c", 0.1337, 0.25, 0.4598]], "relaxed_in": "r²SCAN", "starting_structure": "a calculated one from the Materials Project"}, "values": {"binding_energy_from_the_fermi_level_eV": 29.08, "binding_energy_shift_eV": -0.28, "initial_state_part_eV": -0.13, "screening_part_eV": -0.16, "binding_energy_from_the_fermi_level_by_site_eV": {"Ge1": 29.06, "Ge2": 29.09}, "binding_energy_shift_by_site_eV": {"Ge1": -0.3, "Ge2": -0.27}, "initial_state_part_by_site_eV": {"Ge1": -0.12, "Ge2": -0.13}, "screening_part_by_site_eV": {"Ge1": -0.18, "Ge2": -0.13}, "counted_from": "the Fermi level", "reference_counted_from": "the valence band's top"}, "ground_state": {"method": "r²SCAN", "program": "our DFT code", "energy_above_hull_meV_per_atom": 69, "magnetic_order": "none"}, "notes_on_the_results": {"notes": ["The remaining notes are on the crystal's structure and ground state.", "Learned potentials relaxed some other structures of this formula and put them higher, and DFT didn't calculate them, so one may still be lower."]}, "run_times": {"this_property": ["Our DFT code, r²SCAN DFPT permittivity and Born charges with their ground state (2 atoms, 9×9×9 k-mesh, 12×12×12 non-uniform k-mesh for the field's response in a reduced basis): 34 s on 4 vCPUs (Intel Xeon).", "pydefect, image-charge correction: 2 s on 4 vCPUs (AMD EPYC).", "Its runs, timed or not, include those on its reference."]}}